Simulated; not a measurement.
{"formula": "BiVO4", "space_group": "I4_1/a", "property": "Seebeck coefficient against doping and temperature", "of": {"carriers": "electrons"}, "method": {"name": "Boltzmann equation at a constant relaxation time, on r²SCAN's bands with spin–orbit coupling", "program": "The DFT code and BoltzTraP2 26.3.1"}, "notes": ["BoltzTraP2 interpolated the bands from 380 k-points that symmetry leaves distinct, and misses further points near the edges by about 1 meV.", "Each mass is that of one parabolic band with as many electrons and the same conductivity or Seebeck coefficient.", "The values without an axis are for grains of all orientations side by side.", "While one sign of carrier conducts, the coefficient depends on how the relaxation time changes with energy, and not on its length. The second set of values has scattering in proportion to the density of states, which in doped crystals missed measurements by more, nearly always falling short, and sometimes had the wrong sign.", "Doping only moves the Fermi level in the static crystal's bands, which is crude at 10²¹ per cm³. Phonon drag and polarons are left out, and whether the crystal can be so doped or so heated isn't calculated.", "The remaining notes are on the crystal's structure and ground state.", "With spin–orbit coupling a gap in r²SCAN is usually too narrow, so it needn't be nearer the real one than the gap without."], "caution": "Some of these results are doubtful; see the notes after them.", "structure": {"origin_choice": 2, "cell": {"a": 5.121, "c": 11.621}, "sites": [["Bi", "4a", 0, 0.25, 0.125], ["V", "4b", 0, 0.25, 0.625], ["O", "16f", 0.1391, 0.0011, 0.7037]], "relaxed_in": "r²SCAN", "starting_structure": "a measured one from the Crystallography Open Database"}, "values": {"net_doping_per_cm3": [1e+18, 1e+19, 1e+20, 1e+21], "seebeck_coefficient_microvolt_per_K": {"300 K": [-679, -480, -284, -101], "600 K": [-745, -547, -349, -154], "900 K": [-780, -582, -384, -187]}, "seebeck_coefficient_with_scattering_by_density_of_states_microvolt_per_K": {"300 K": [-636, -438, -246, -81], "600 K": [-713, -515, -317, -125], "900 K": [-751, -552, -354, -158]}, "seebeck_coefficient_by_axis_microvolt_per_K": {"a": {"300 K": [-679, -481, -285, -101], "600 K": [-744, -545, -347, -152], "900 K": [-777, -579, -381, -183]}, "c": {"300 K": [-669, -471, -276, -105], "600 K": [-768, -570, -374, -192], "900 K": [-822, -624, -426, -235]}}, "conductivity_over_relaxation_time_1e18_per_ohm_m_s": {"300 K": [0.019, 0.19, 1.9, 17], "600 K": [0.016, 0.16, 1.5, 14], "900 K": [0.013, 0.13, 1.2, 11]}, "conductivity_over_relaxation_time_by_axis_1e18_per_ohm_m_s": {"a": {"300 K": [0.027, 0.27, 2.7, 24], "600 K": [0.022, 0.22, 2.2, 20], "900 K": [0.018, 0.17, 1.7, 16]}, "c": {"300 K": [0.0033, 0.033, 0.32, 2.7], "600 K": [0.0028, 0.028, 0.28, 2.6], "900 K": [0.0027, 0.027, 0.27, 2.6]}}, "fermi_level_above_the_conduction_band_bottom_eV": {"300 K": [-0.14, -0.08, -0.02, 0.07], "600 K": [-0.34, -0.22, -0.1, 0.04], "900 K": [-0.56, -0.38, -0.2, 0.0]}, "conductivity_mass_in_electron_masses": {"300 K": [1.5, 1.5, 1.5, 1.7], "600 K": [1.8, 1.8, 1.8, 2.0], "900 K": [2.2, 2.2, 2.3, 2.5]}, "seebeck_mass_in_electron_masses": {"300 K": [4.2, 4.2, 4.2, 3.6], "600 K": [3.5, 3.5, 3.5, 3.2], "900 K": [3.1, 3.1, 3.1, 2.9]}, "highest_power_factor_over_relaxation_time_1e10_W_per_m_K2_s": {"300 K": 21, "600 K": 34, "900 K": 40}, "doping_at_that_power_factor_per_cm3": {"300 K": 4e+20, "600 K": 7e+20, "900 K": 1e+21}, "seebeck_coefficient_at_that_power_factor_microvolt_per_K": {"300 K": -168, "600 K": -183, "900 K": -187}, "gap_of_these_bands_eV": 2.28}, "ground_state": {"method": "r²SCAN", "program": "dft", "energy_above_hull_meV_per_atom": 0, "magnetic_order": "none"}, "notes_on_the_results": {"notes": ["The bands have a gap of 2.28 eV, against a gap of 2.42 eV without spin–orbit coupling.", "Within 0.3 eV of their bottom, the conduction bands have minima at a point near k = (0.49, 0.08, 0) (4 valleys). Here k is in the reciprocal axes of the conventional cell. Valleys with a barrier of under 15 meV between them count as one.", "The highest power factor is sought among the dopings of 10¹⁷ to 10²¹ per cm³ that give the coefficient the carriers' own sign, and leave the Fermi level within 0.5 eV of the gap. At 900 K it is still rising at one of those limits.", "The remaining notes are on the crystal's structure and ground state.", "The crystal's relaxation began in space group C2/c with 12 atoms in the primitive cell, and ended within 0.03 Å of the higher symmetry of space group I4_1/a.", "Without spin–orbit coupling, a wide gap in r²SCAN of an oxide of Bi is typically within about 10% of the measured edge of absorption."], "on_the_method": {"known_error": "In our only tests with gaps over 1 eV in r²SCAN, on three oxides and TiCoSb, whose gaps reach 2.2 eV, it fell short of all 14 measured coefficients, typically by a third."}}, "run_times": {"this_property": ["r²SCAN+SOC single point with band energies, 3 runs (12 atoms, 75 k-points): from 10 s (bands at 44 k-points) to 27 s (bands at 196 k-points) on 16 vCPUs (AMD EPYC), summing to 54 s.", "BoltzTraP2, band interpolation and Boltzmann transport (12 atoms, 10 bands, 380 irreducible k-points): 6 s on 4 vCPUs (AMD EPYC).", "BoltzTraP2, band interpolation and search for valleys (12 atoms, 10 bands, 380 irreducible k-points): 3 s on 4 vCPUs (AMD EPYC).", "Together these used 15 vCPU-minutes."]}}